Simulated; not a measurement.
{"formula": "Sr0.25Ba0.75Bi2Ta2O9", "space_group": "I4/mmm", "property": "random alloy", "of": {"alloy": "Sr1-xBaxBi2Ta2O9", "x": 0.75}, "method": {"name": "r²SCAN on a special quasirandom cell of 112 atoms, at 0 K and without the entropy of mixing; the gap is HSE06's without spin–orbit coupling, self-consistent on one k-point, plus what a dense mesh adds in the end members, and with degenerate band edges averaged", "program": "The DFT code, and icet 4.0 for the arrangement", "known_error": "In our tests on 25 oxides of early transition metals to which it gave 2 to 4 eV, HSE06 missed the measured gap, mostly an edge of absorption, by 0.4 eV on average, and was usually too wide."}, "notes": ["The gap with spin–orbit coupling is HSE06's, less the 0.38 eV that the coupling takes from the end members' gaps in r²SCAN, in proportion.", "In our tests two codes' mixing energies differed by up to 1.3 meV per atom, which here would be 0.10 eV in the interaction parameter.", "The cell holds only 2 Sr atoms, so it is a rough stand-in for a random alloy.", "The distances are means over each shared site's 12 nearest atoms in the structure that is given, and leave out any bond that the cell has formed since.", "Coordinates of k are in the reciprocal axes of the conventional cell."], "caution": "Some of these results are doubtful; see the notes after them.", "values": {"band_gap_eV": 3.71, "band_gap_with_spin_orbit_eV": 3.33, "gap_type": "indirect", "valence_top_at": "zone-boundary point k = (0.5, 0, 0.5)", "conduction_bottom_at": "Γ", "least_direct_gap_eV": 3.87, "gaps_to_the_conduction_edge_at_other_points_eV": {"zone-boundary point k = (0, 0, 1)": 3.75}, "bowing_at_this_x_eV": null, "end_members_gaps_in_this_structure_eV": {"SrBi2Ta2O9": 3.59, "BaBi2Ta2O9": 3.53}, "mixing_energy_meV_per_atom": -16.7, "interaction_parameter_eV_per_shared_site": -1.245, "formation_energy_eV_per_atom": -2.58, "density_g_per_cm3": 8.79, "volume_Å3_per_atom": 14.15, "volume_above_vegards_law_percent": 3.8, "mean_lengths_of_the_given_structures_bonds_Å": {"Sr–O": 2.77, "Ba–O": 2.81}}, "structure": {"cell": {"a": 3.962, "c": 25.242}, "sites": [[{"Sr": 0.25, "Ba": 0.75}, "2a", 0, 0, 0], ["Bi", "4e", 0, 0, 0.2007], ["Ta", "4e", 0, 0, 0.4149], ["O", "2b", 0, 0, 0.5], ["O", "4d", 0, 0.5, 0.25], ["O", "4e", 0, 0, 0.3411], ["O", "8g", 0, 0.5, 0.0781]], "relaxed_in": "r²SCAN", "starting_structure": "one between the relaxed SrBi2Ta2O9 and BaBi2Ta2O9, both begun in the structure of SrBi2Ta2O9, which is a calculated one from the Materials Project"}, "ground_state": {"method": "r²SCAN", "program": "dft", "energy_above_hull_meV_per_atom": 2}, "notes_on_the_results": {"notes": ["The cell didn't keep the structure that is given, since the atoms of one kind of site moved 0.51 Å together, so its values are those of a distorted form.", "The bowing has no value, since the cell left the end members' symmetry. Taken as they stand, the gaps would give −0.27 eV.", "That figure is of the gap from zone-boundary point k = (0.5, 0, 0.5) to Γ, which is 3.60 eV in SrBi2Ta2O9 and 3.68 in BaBi2Ta2O9.", "By a learned potential, SrBi2Ta2O9 would distort in this structure and gain 20 meV per atom. Its energy and volume leave that out, while the alloy's cell was free to distort, so the mixing energy may be too low, and the departure from Vegard's law may be the distortion's.", "By a learned potential, BaBi2Ta2O9 would distort in this structure and gain 16 meV per atom. Its energy and volume leave that out, while the alloy's cell was free to distort, so the mixing energy may be too low, and the departure from Vegard's law may be the distortion's.", "Among measured and predicted phases the hull is of BaBi2Ta2O9 (Cmc2_1) and SrBi2Ta2O9 (Cmc2_1), and lies 19 meV per atom below the end members in this structure, from which the mixing energy is taken.", "The structure is the supercell's average, in SrBi2Ta2O9's symmetry, and the atoms lie up to 0.53 Å from its sites. A learned potential took the relaxation's first steps, and DFT finished it.", "The formation energy is relative to bcc Ba, fcc Sr (ferromagnetic in r²SCAN, unlike the real metal; the moments lower that metal by about 8 meV per Sr atom), rhombohedral Bi, bcc Ta and O₂ molecules."]}, "run_times": {"this_property": ["r²SCAN single point, 2 runs (14 atoms, 49 k-points): 9 s (spin-polarised) and 9 s on 4 vCPUs (Intel Xeon).", "r²SCAN relaxation, 2 runs (14 atoms): 13 s (200 k-points, 2 steps) and 22 s (49 k-points, 8 steps) on 4 vCPUs (Intel Xeon).", "r²SCAN single point with band energies (14 atoms, 49 k-points, bands at 48 k-points): 3 s on one H100 GPU.", "r²SCAN single point with band energies (14 atoms, 49 k-points, bands at 10 k-points): 7 s on 4 vCPUs (Intel Xeon Platinum 8488C).", "r²SCAN+SOC single point with band energies (14 atoms, 49 k-points, bands at 8 k-points): 17 s on 4 vCPUs (Intel Xeon 6975P-C).", "r²SCAN+SOC single point with band energies (14 atoms, 49 k-points, with a search for the band edges over many further k-points): 3 s on one H100 GPU.", "The learned potential PET-MAD, first guess at the structure, which DFT may not use (14 atoms): 17 s on 4 vCPUs (AMD EPYC).", "r²SCAN single point, 3 runs (14 atoms): from 6 s (49 k-points, spin-polarised) to 10 s (64 k-points) on 4 vCPUs (AMD EPYC), summing to 26 s.", "r²SCAN relaxation (14 atoms, 49 k-points, 8 steps): 10 s on 4 vCPUs (AMD EPYC).", "r²SCAN relaxation, 2 runs: 7 s (14 atoms, 200 k-points, 2 steps) and 2.4 min (112 atoms, 2×2×2 k-mesh, 9 steps) on 16 vCPUs (AMD EPYC).", "r²SCAN single point with band energies, 4 runs (14 atoms): from 5 s (49 k-points, bands at 11 k-points) to 10 s (49 k-points, bands at 44 k-points) on 4 vCPUs (AMD EPYC), summing to 27 s.", "r²SCAN single point with band energies (112 atoms, 1 k-point, bands at 6 k-points): 22 s on 16 vCPUs (AMD EPYC).", "The learned potential PET-MAD, relaxations of the shaken end members, with the choice of their supercell (112 atoms): 4.9 min on 4 vCPUs (AMD EPYC).", "HSE06 single point with band energies, 4 runs (14 atoms, bands at 4 k-points): from 12 s (49 k-points) to 17 s (8 k-points) on 16 vCPUs (AMD EPYC), summing to 60 s.", "icet and the learned potential PET-MAD, search for a special quasirandom structure, and its relaxation to start DFT from (112 atoms): 2.6 min on 4 vCPUs (AMD EPYC).", "r²SCAN+SOC single point with band energies, 2 runs (14 atoms, 8 k-points, bands at 4 k-points): 16 s each on 4 vCPUs (AMD EPYC).", "HSE06 single point with unfolded bands (112 atoms, 1 k-point, bands at 4 k-points): 52 min on 16 vCPUs (AMD EPYC).", "Together these used 16 vCPU-hours and 6 s of an H100.", "Of these, the runs added for a random alloy's supercell (methods run: r²SCAN, a learned potential, HSE06, r²SCAN+SOC) used 16 vCPU-hours and 3 s of an H100.", "A calculation may also rest on runs that weren't added for it.", "Its runs, timed or not, include those on its pure end members."]}}